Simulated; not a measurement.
{"formula": "NbRh", "space_group": "P4/mmm", "property": "core-level shift in X-ray photoemission", "of": {"line": "Nb 3d", "reference": "niobium, in space group 229"}, "method": {"name": "r²SCAN without spin–orbit coupling, with a core electron lifted to the Fermi level on one atom in a supercell of 32 atoms, and the valence electrons relaxed (ΔSCF). Our own script subtracts the reference crystal's result", "program": "VASP 6.6.1", "known_error": "In our tests on 43 lines of metals it missed the measured shifts by 0.3 eV on average, and Pd's and Pt's in intermetallics were about 0.6 too high."}, "notes": ["A positive shift is a higher binding energy than the reference's. The initial-state part is from the level's depth in the ground state, and the screening part is positive where the hole is screened less well than in the reference. Satellites, vibrations and surfaces are left out.", "The level's depth is from the crystal's own cell, and the screening part from two runs of the supercell with the same settings, with the hole and without. There the hole's atom is a species of its own, and the others may have softer PAW files.", "The reference was calculated at its measured structure."], "values": {"binding_energy_from_the_fermi_level_eV": 203.02, "binding_energy_shift_eV": 0.72, "initial_state_part_eV": 0.78, "screening_part_eV": -0.06, "counted_from": "the Fermi level", "reference_counted_from": "the Fermi level"}, "structure": {"cell": {"a": 2.849, "c": 3.851}, "sites": [["Nb", "1a", 0, 0, 0], ["Rh", "1d", 0.5, 0.5, 0.5]], "relaxed_in": "r²SCAN", "starting_structure": "a measured one from the Crystallography Open Database"}, "ground_state": {"method": "r²SCAN", "program": "our DFT code", "energy_above_hull_meV_per_atom": 0, "magnetic_order": "none"}, "run_times": {"this_property": ["VASP, r²SCAN ground state with its core levels, 2 runs: 19 s (1 atom, 23×23×23 k-mesh) and 72 s (2 atoms, 6,760 k-points) on 16 vCPUs (AMD EPYC).", "VASP, r²SCAN ΔSCF core-level binding energy from a ground state and a core-hole run, 2 runs: 7.2 min (27 atoms, 4×4×4 k-mesh) and 11 min (32 atoms, 75 k-points) on 16 vCPUs.", "Together these used 5.2 vCPU-hours.", "Its runs, timed or not, include those on its reference."]}}